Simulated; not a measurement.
{"formula": "Ba2Sb2O2Se3", "space_group": "C2/m", "property": "refractive index and optical absorption", "method": {"name": "r²SCAN+rVV10 by independent particles, moved to HSE06's gap, without excitons, local fields, phonons or spin–orbit coupling", "program": "dft", "known_error": "In our tests on 54 crystals with direct gaps over 1.2 eV, it missed the refractive index measured below the gap by 3% on average, while Abbe numbers were about a quarter too high, and absorption near the edge was often only half the measured."}, "notes": ["If p, d or f levels of Sb form a band edge, spin–orbit coupling mixes them, which can shrink the spread between polarisations.", "The onsets share the error of HSE06's gap. In our tests on 150 semiconductors to which it gave 1 to 4 eV, HSE06 missed the measured gap by 0.3 eV on average, and was up to about 1 eV too narrow in ionic ones.", "Coordinates of k are in the reciprocal axes of the conventional cell.", "The remaining notes are on the crystal's structure and ground state.", "Without spin–orbit coupling, a narrow gap in r²SCAN+rVV10 of a compound of Sb, Te, Hg or Tl can be too wide as well as too narrow."], "caution": "Some of these results are doubtful; see the notes after them.", "values": {"refractive_index_at_long_wavelengths": 3.07, "electronic_permittivity": 9.44, "refractive_index_at_589_nm": 4.24, "refractive_index_at_589_nm_by_polarisation": {"along c": 2.38, "perpendicular to the bc plane": 3.99, "along b": 5.7}, "birefringence_at_long_wavelengths": 1.227, "birefringence_at_589_nm": 3.322, "abbe_number": null, "onset_of_direct_absorption_at_1_per_μm_eV": 1.5, "onset_above_band_gap_eV": 0.05, "onset_of_direct_absorption_at_10_per_μm_eV": 2.14, "direct_absorption_at_589_nm_per_μm": 6.3, "efficiency_of_an_ideal_solar_cell_0.5_μm_thick_by_direct_absorption_percent": 30.1}, "structure": {"cell": {"a": 13.799, "b": 4.124, "c": 9.844, "beta": 124.41}, "sites": [["Ba", "4i", 0.0937, 0, 0.3903], ["Sb", "4i", 0.3129, 0, 0.8584], ["O", "4i", 0.3152, 0, 0.662], ["Se", "2a", 0, 0, 0], ["Se", "4i", 0.3586, 0, 0.2843]], "relaxed_in": "r²SCAN+rVV10", "starting_structure": "a guess, made by putting other elements into another crystal's structure, and relaxing or resizing it with learned potentials"}, "ground_state": {"method": "r²SCAN+rVV10", "program": "dft", "energy_above_hull_meV_per_atom": 0, "magnetic_order": "none"}, "notes_on_the_results": {"notes": ["Every transition is moved up by 0.28 eV, which makes the least direct gap 1.45 eV, as in HSE06. That is also its band gap.", "The transition across r²SCAN+rVV10's least direct gap, at the zone-boundary point k = (1, 0, 0), is allowed: its Kane energy 2|p|²/m is 1.19 eV, as a mean over polarisations.", "Some polarisation reaches 1 per μm at 1.45 eV, and at 2.84 eV all of them do, a spread of 1.39 eV. The first polarisation lies nearly perpendicular to the bc plane and the last along c, 87° apart.", "Up to 8 eV, the mean ε₂, smoothed, has peaks of 16 at 3.0 eV, 5.5 at 5.2 eV and 5.6 at 7.5 eV.", "Light of 589 nm lies above the direct gap, so the index there is the real part of a complex one, which we haven't tested and which can change fast with the wavelength. The mean index rises by 0.0561 from 656 to 486 nm, for an Abbe number of 58.1, which doesn't count, since the crystal absorbs at or near those wavelengths.", "Sunlight (AM1.5G) offers 31.0 mA/cm² above the band gap of 1.45 eV, of which a film 500 nm thick on a mirror, with no reflection at its front, absorbs 28.4. With only the radiative loss of a perfect absorber with that gap, a film's efficiency would be 30.1%.", "Spin–orbit coupling, which is left out, narrows the least direct gap by 0.07 eV, and may move the onsets by as much."]}, "run_times": {"this_property": ["HSE06 single point with band energies (9 atoms, 81 k-points, bands at 7 k-points): 27 s on 16 vCPUs (AMD EPYC).", "r²SCAN+rVV10 single point with independent-particle optics, 2 runs (9 atoms, 81 k-points): 23 s (1 k-point for the optics, 25 empty bands) and 10 min (53 empty bands) on 4 vCPUs (AMD EPYC).", "Together these used 49 vCPU-minutes."]}}